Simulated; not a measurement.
{"formula": "BaFeF4", "space_group": "Cmc2_1", "property": "relaxed structure and ground state", "method": {"name": "r²SCAN", "program": "dft", "in_general": "The crystal is relaxed with density functional theory in a plane-wave PAW code, using r²SCAN, a meta-GGA functional, with spin. DFT starts from a learned potential's guess (PET-MAD or PET-OMat) where that lies near the starting structure, and from the starting structure too where the guess goes far. A few collinear magnetic orders are tried wherever a moment survives, and the relaxation keeps the starting symmetry unless such an order lowers it. All this is at 0 K, for perfectly ordered crystals, without zero-point energy, spin–orbit coupling, a Hubbard U or long-range dispersion forces."}, "values": {"volume_Å3_per_atom": 15.12, "density_g_per_cm3": 4.93, "formation_energy_eV_per_atom": -3.287, "cohesive_energy_eV_per_atom": 4.99, "band_gap_eV": 1.4, "least_direct_gap_eV": 1.4, "magnetic_order": "antiferromagnetic", "net_spin_moment_μB_per_formula_unit": 0.0, "largest_atomic_spin_moment_μB": 3.36}, "structure": {"cell": {"a": 4.303, "b": 14.834, "c": 5.686}, "sites": [["Ba", "4a", 0, 0.1495, 0], ["Fe", "4a", 0, 0.4118, 0.0324], ["F", "4a", 0, 0.0828, 0.5345], ["F", "4a", 0, 0.3027, 0.2371], ["F", "4a", 0, 0.3237, 0.761], ["F", "4a", 0, 0.4687, 0.3857]], "relaxed_in": "r²SCAN", "starting_structure": "a measured one from the Crystallography Open Database", "before_relaxation": {"space_group": "Cmc2_1", "cell": {"a": 4.24, "b": 14.873, "c": 5.834}, "sites": [["Ba", "4a", 0, 0.1508, 0], ["Fe", "4a", 0, 0.4135, 0.0412], ["F", "4a", 0, 0.0799, 0.5474], ["F", "4a", 0, 0.3011, 0.239], ["F", "4a", 0, 0.331, 0.7636], ["F", "4a", 0, 0.4689, 0.3755]]}}, "measured": ["Measured at an unlisted temperature: a = 4.240 Å, b = 14.873 Å and c = 5.834 Å (Averdunk and Hoppe, Zeitschrift für anorganische und allgemeine Chemie 559, 111, 1988; COD 1539611). The relaxed volume is 1.4% smaller. In the measured cell, the relaxed fractional coordinates put every atom within 0.11 Å of its measured place."], "notes_on_the_results": {"notes": ["Relaxed BaFeF₄: space group Cmc2_1, 12 atoms in the primitive cell, 15.12 Å³ per atom, 4.93 g/cm³", "Neighbours: Ba has 11 F at 2.64 to 3.45 Å [2 more F at 4.08 Å]. Fe has 6 F at 1.96 to 2.18 Å [FeF₆ octahedron, uneven bonds, angles 77 to 105°]. F1 has 2 Fe at 2.15 Å (176° apart) and 3 Ba (1 at 2.83, 1 at 3.20 and 1 at 3.45 Å). F2 has 1 Fe at 1.99 Å and 3 Ba (1 at 2.64 and 2 at 2.71 Å). F3 has 1 Fe at 2.02 Å and 3 Ba (2 at 2.64 and 1 at 2.92 Å). F4 has 2 Fe at 1.96 and 2.18 Å (138° apart) and 2 Ba at 2.85 Å. The shortest Ba–Fe distance is 3.54 Å and Fe–Fe 3.86 Å.", "Formation energy: −3.287 eV per atom, from bcc Ba (space group Im-3m), ferromagnetic bcc Fe (space group Im-3m) and F₂ molecules.", "Magnetism: antiferromagnetic, with no net moment. Spins are opposed in all of the Fe–Fe pairs at 3.86 Å and in all at 4.30 Å. The spins form alternating (112) layers, 2.3 Å apart. The pairs that F bridges at over 140° are Fe–F–Fe at 4.30 Å (176°), all opposed. The moments within atomic spheres, whose radii are about 0.4 of each atom's shortest bond and so grow with it, are Fe ±3.36, F2 ±0.05, F3 ±0.04, F4 ±0.03 μB.", "This is the lowest state found from nine collinear starts. On the structure relaxed from parallel spins, rougher runs with fewer k-points give the states these energies in meV per Fe, by the share of Fe–Fe pairs that are opposed: this order (all at 3.86 Å, all at 4.30 Å and half at 5.98 Å), −31; half at 3.86 Å, all at 4.30 Å and half at 5.98 Å, −26; none at 3.86 Å, all at 4.30 Å and half at 5.98 Å, −21; all at 3.86 Å, none at 4.30 Å and none at 5.98 Å, −11.5; parallel, 0. With the full k-points, and relaxed only where that promised a gain, this state lies 31 meV per Fe below parallel spins. This order promised next to none, so its structure is the one to which the parallel start relaxed. The list leaves out further states, from −11.4 up.", "Band gap (r²SCAN): 1.40 eV, direct. That is in the zone of the magnetic cell, which is twice as large as the crystal's primitive cell and folds its bands."]}, "run_times": {"this_calculation": ["r²SCAN single point, 12 runs: from 5 s (12 atoms, 36 k-points, light settings) to 39 s (12 atoms, 216 k-points, spin-polarised) on 4 vCPUs (AMD EPYC), summing to 4.5 min.", "r²SCAN single point, 2 runs (24 atoms, spin-polarised): 11 s (18 k-points, light settings) and 32 s (120 k-points) on 16 vCPUs.", "r²SCAN relaxation (12 atoms, 135 k-points, spin-polarised, 8 steps): 80 s on 16 vCPUs (Intel Xeon).", "r²SCAN single point with band energies, 2 runs (24 atoms, 120 k-points, spin-polarised): 45 s (bands at 24 k-points) and 1.7 min (bands at 86 k-points) on 16 vCPUs (AMD EPYC).", "Together these used 90 vCPU-minutes."]}}